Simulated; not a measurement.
{"formula": "LaPd3P2", "space_group": "C2/m", "property": "plasma frequency and Fermi velocity", "method": {"name": "r²SCAN", "program": "The DFT code and BoltzTraP2 26.3.1", "known_error": "In our tests on 28 metals, its plasma frequencies missed the measured ones by 13% in the median and were mostly too high, most of all in the magnets Fe and FeSn, at 1.7 and 2.6 times the measured."}, "notes": ["BoltzTraP2 interpolated the bands from 557 irreducible k-points. The sums over the Fermi surface are at 300 K, without spin–orbit coupling. The plasma frequency is Drude's, unscreened. All electrons are taken to have one mean free path λ, which isn't calculated. Correlations that make electrons heavier are left out."], "values": {"plasma_frequency_eV": 2.31, "rms_fermi_velocity_1e5_m_per_s": 2.92, "resistivity_times_mean_free_path_1e-16_ohm_m2": 28.7, "lowest_plasma_frequency_eV": 1.83, "highest_plasma_frequency_eV": 2.66, "resistivity_times_mean_free_path_along_best_axis_1e-16_ohm_m2": 22.8, "resistivity_times_mean_free_path_along_worst_axis_1e-16_ohm_m2": 42.3}, "structure": {"cell": {"a": 16.393, "b": 4.053, "c": 9.896, "beta": 108.5}, "sites": [["La", "2a", 0, 0, 0], ["La", "4i", 0.1531, 0, 0.7028], ["Pd", "2d", 0, 0.5, 0.5], ["Pd", "4i", 0.0486, 0, 0.3361], ["Pd", "4i", 0.2282, 0, 0.394], ["Pd", "4i", 0.3235, 0, 0.0332], ["Pd", "4i", 0.3666, 0, 0.7883], ["P", "4i", 0.2015, 0, 0.1285], ["P", "4i", 0.3665, 0, 0.5506], ["P", "4i", 0.4659, 0, 0.2181]], "relaxed_in": "r²SCAN", "starting_structure": "a calculated one from the Alexandria database"}, "ground_state": {"method": "r²SCAN", "program": "dft", "energy_above_hull_meV_per_atom": 20, "magnetic_order": "none"}, "notes_on_the_results": {"notes": ["The plasma frequency is 2.66 eV along b, 2.38 at 3° from a and 1.83 at 3° from the normal to the ab plane, with a root mean square of 2.31. On their own k-mesh, these sums have 0.42 states per eV and atom at the Fermi level.", "The resistivity times λ is 22.8 × 10⁻¹⁶ Ω m² along b, 26.9 at 7° from a and 42.3 at 7° from the normal to the ab plane, with a harmonic mean of 28.7."]}, "run_times": {"this_property": ["r²SCAN single point with band energies, 5 runs (18 atoms, 144 k-points): from 24 s (bands at 86 k-points) to 50 s (bands at 320 k-points) on 16 vCPUs (AMD EPYC), summing to 3.2 min.", "BoltzTraP2, band interpolation and Boltzmann transport, 3 runs (18 atoms, 7 bands): from 4 s (86 irreducible k-points) to 4 s (557 irreducible k-points) on 4 vCPUs (AMD EPYC), summing to 12 s.", "Together these used 52 vCPU-minutes."]}}